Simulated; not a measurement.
{"material": "P6₃/mmc Tl(10-10) on P-6m2 TaN(10-10)", "family": "joints between two conductors", "design": {"substrate": "TaN P-6m2", "film": "Tl", "fit": 1}, "method": "One abrupt interface between two stoichiometric slabs in vacuum, at 0 K, with the film strained to the substrate. Indices are on the axes of each space group's standard setting. Each crystal was relaxed beforehand in r²SCAN+rVV10 in VASP. The learned potential PET-MAD ranked its faces and endings, and with D3 chose the arrangement, and but for magnetic metals and some other magnets set the film's thinning and inner displacements and each slab's far face, which DFT holds as they are. r²SCAN+rVV10 in our DFT code (PAW, 480 eV, dipole correction) relaxed up to 6 Å on each side of the interface, and the same atoms of each slab alone, for up to three pairs of endings. The values are those of the pair with the highest work of separation less the cost of its two cuts, which is the potential's less what the bare slabs gain in DFT.", "check_against_measurements": {"summary": "The works were compared with published values for 30 pairs. The 6 pairs of solid elements, whose values rest on estimated surface energies, were 0.27 J/m² off (root mean square), but the 24 of a metal on a carbide, nitride or boride, mostly measured as liquid drops and then raised by 28% (the median by which the solid metals' calculated surface energies exceed their liquids' measured surface tensions), were 1.3 J/m² too high on average, and their differences hardly beat predicting none (1.15 against 1.26 J/m²). The work functions of 41 faces, nearly all of elements, were 0.31 eV off, and 0.11 eV too low on average. Works between other compounds, and the distance, are unchecked. About a fifth of the library was added after this comparison: most of its magnets, ordered alloys and semimetals, every crystal of over 24 atoms, and those with Pr, Nd or a noble gas.", "properties": {"work of separation": {"bar": "missed, with an error in a change of 1.18 J/m², against a bar of 0.45 and 1.44 for predicting no change", "least_change_taken_as_resolved": "1.45 J/m²"}, "contact potential": {"bar": "missed, with an error in a change of 0.41 eV, against a bar of 0.30 and 0.82 for predicting no change", "least_change_taken_as_resolved": "0.45 eV"}}}, "warnings": ["Nothing tests how far the two crystals would react in time, or whether this interface could be grown. Other faces, endings or oxygen contents can give very different values."], "substrate": {"formula": "TaN", "space_group": "P-6m2", "lattice_lengths_A": [2.931, 2.931, 2.881], "face": "(10-10)", "cells_in_the_ending": 1, "outer_planes_before_relaxing": "N, Ta at 0.8 Å, N at 2.5 Å", "on_the_relaxed_bare_face": "each element's outermost atom lies at a depth of 0.0 Å for N and 0.6 Å for Ta", "bare_work_function_eV": 5.45}, "film": {"formula": "Tl", "space_group": "P6_3/mmc", "lattice_lengths_A": [3.499, 3.499, 5.533], "face": "(10-10)", "cells_in_the_ending": 1, "outer_planes_before_relaxing": "Tl, Tl at 1.0 Å", "note": "The lattice lengths are the unstrained crystal's, and the bare levels the strained film's.", "bare_work_function_eV": 3.65}, "fit": "3 cells of Tl(10-10) on 7 of TaN(10-10), with [1-21-3] along [2-423], in 59.1 Å² and 94 atoms; the film is strained by +2.7% and −0.9% in the plane and −1.0% along its normal", "values": {"work_of_separation_J_per_m2": 1.0, "shortest_distance_across_A": 2.5, "contact_potential_eV": -1.81}, "standard_errors": {}, "definitions": {"work_of_separation_J_per_m2": "The energy to part the interface into two relaxed slabs, with the film still strained.", "shortest_distance_across_A": "The shortest distance between an atom of the substrate and one of the film.", "contact_potential_eV": "The film's work function less the substrate's, on the bare faces that join."}, "search": ["the learned potential PET-MAD, with D3's dispersion, relaxed 32 placings, and has a work of separation of 0.88 J/m² for this one", "TaN ends, before relaxing and in one cell of its face, in N, Ta at 0.8 Å, N at 2.5 Å", "Tl ends, before relaxing and in one cell of its face, in Tl, Tl at 1.0 Å"], "other_endings": [], "bonding": "shortest distance across 2.50 Å (Tl–N, the film's atom first); contacts within 1.17 times their covalent radii and 0.7 Å of both atoms' shortest: Tl–N 1.7 per nm² at 2.50 Å", "structure": {"cell_A": [[2.881, 5.861, 0.0], [-8.642, 2.93, 0.0], [0.0, 0.0, 36.0]], "symbols": "Ta N Ta N Ta N Ta N Ta N Ta N Ta N Ta N Ta N Ta N Ta N Ta N Ta N Ta N Ta N Ta N Ta N Ta N Ta N Ta N Ta N Ta N Ta N Ta N Ta N Ta N Ta N Ta N Ta N Ta N Ta N Ta N Ta N Ta N Ta N Tl Tl Tl Tl Tl Tl Tl Tl Tl Tl Tl Tl Tl Tl Tl Tl Tl Tl Tl Tl Tl Tl Tl Tl", "substrate_atoms": 70, "positions_from_the_learned_potential_A": [[-5.76, 5.86, 6.54], [-4.32, 4.4, 7.37], [-5.76, 4.4, 9.05], [-4.32, 2.93, 9.9], [-5.76, 5.86, 11.59], [-4.32, 4.4, 12.43], [-5.76, 4.4, 14.14], [-4.32, 2.93, 14.96], [-5.76, 2.94, 16.71], [-4.32, 4.4, 17.37], [0.0, 0.0, 6.54], [-4.32, 7.33, 7.37], [-5.76, 7.33, 9.05], [-4.32, 5.86, 9.9], [-5.76, 8.79, 11.59], [-4.32, 7.33, 12.43], [-5.76, 7.33, 14.14], [-4.32, 5.86, 14.96], [-5.77, 5.86, 16.71], [-4.32, 7.33, 17.34], [-2.88, 5.86, 6.54], [-1.44, 4.4, 7.37], [-2.88, 4.4, 9.05], [-1.44, 2.93, 9.9], [-2.88, 5.86, 11.59], [-1.44, 4.4, 12.43], [-2.88, 4.4, 14.14], [-1.44, 2.93, 14.96], [-2.88, 2.93, 16.71], [-1.44, 4.4, 17.35], [-5.76, 2.93, 6.54], [-4.32, 1.47, 7.37], [-2.88, 7.33, 9.05], [-1.44, 5.86, 9.9], [-5.76, 2.93, 11.59], [-4.32, 1.47, 12.43], [-2.88, 7.33, 14.14], [-1.44, 5.86, 14.96], [-2.88, 5.86, 16.7], [-1.44, 7.32, 17.35], [0.0, 2.93, 6.54], [-7.2, 4.4, 7.37], [0.0, 1.47, 9.05], [-7.2, 2.93, 9.9], [-0.0, 2.93, 11.59], [-7.2, 4.4, 12.43], [0.0, 1.47, 14.14], [-7.2, 2.93, 14.96], [0.0, 0.01, 16.7], [-7.2, 4.39, 17.37], [0.0, 5.86, 6.54], [1.44, 4.4, 7.37], [0.0, 4.4, 9.05], [1.44, 2.93, 9.9], [-0.0, 5.86, 11.59], [1.44, 4.4, 12.43], [0.0, 4.4, 14.14], [1.44, 2.93, 14.96], [0.0, 2.93, 16.71], [1.44, 4.4, 17.36], [-2.88, 2.93, 6.54], [-1.44, 1.47, 7.37], [-2.88, 1.47, 9.05], [1.44, 5.86, 9.9], [-2.88, 2.93, 11.59], [-1.44, 1.47, 12.43], [-2.88, 1.47, 14.13], [1.44, 5.86, 14.96], [0.0, 5.86, 16.71], [-1.44, 1.47, 17.35], [-6.7, 5.84, 29.46], [-8.13, 2.9, 28.57], [0.98, 4.38, 26.49], [-0.45, 1.45, 25.57], [-6.69, 5.84, 23.38], [-8.14, 2.92, 22.76], [1.02, 4.4, 19.99], [-0.46, 1.47, 19.86], [0.02, 5.84, 29.46], [-1.41, 2.9, 28.57], [-3.82, 1.45, 26.49], [-2.37, 4.38, 25.57], [0.02, 5.84, 23.4], [-1.42, 2.91, 22.76], [-3.85, 1.45, 19.99], [-2.36, 4.37, 19.86], [-4.78, 2.91, 29.46], [-3.33, 5.83, 28.57], [-5.74, 4.38, 26.49], [-4.29, 7.31, 25.57], [-4.78, 2.91, 23.38], [-3.33, 5.84, 22.76], [-5.73, 4.39, 19.95], [-4.3, 7.32, 19.89]], "relaxed_positions_A": [[-5.76, 5.86, 6.54], [-4.32, 4.4, 7.37], [-5.76, 4.4, 9.05], [-4.32, 2.93, 9.9], [-5.76, 5.86, 11.59], [-4.32, 4.4, 12.43], [-5.76, 4.4, 14.13], [-4.32, 2.93, 14.98], [-5.76, 2.94, 16.7], [-4.32, 4.4, 17.35], [0.0, 0.0, 6.54], [-4.32, 7.33, 7.37], [-5.76, 7.33, 9.05], [-4.32, 5.86, 9.9], [-5.76, 8.79, 11.59], [-4.32, 7.33, 12.43], [-5.76, 7.33, 14.13], [-4.32, 5.86, 14.98], [-5.77, 5.86, 16.7], [-4.32, 7.33, 17.35], [-2.88, 5.86, 6.54], [-1.44, 4.4, 7.37], [-2.88, 4.4, 9.05], [-1.44, 2.93, 9.9], [-2.88, 5.86, 11.59], [-1.44, 4.4, 12.43], [-2.88, 4.4, 14.13], [-1.44, 2.93, 14.98], [-2.88, 2.93, 16.69], [-1.45, 4.4, 17.35], [-5.76, 2.93, 6.54], [-4.32, 1.47, 7.37], [-2.88, 7.33, 9.05], [-1.44, 5.86, 9.9], [-5.76, 2.93, 11.59], [-4.32, 1.47, 12.43], [-2.88, 7.33, 14.13], [-1.44, 5.86, 14.98], [-2.88, 5.86, 16.69], [-1.44, 7.32, 17.37], [0.0, 2.93, 6.54], [-7.2, 4.4, 7.37], [0.0, 1.47, 9.05], [-7.2, 2.93, 9.9], [0.0, 2.93, 11.59], [-7.2, 4.4, 12.43], [0.0, 1.47, 14.13], [-7.2, 2.93, 14.98], [0.0, 0.0, 16.69], [-7.2, 4.39, 17.35], [0.0, 5.86, 6.54], [1.44, 4.4, 7.37], [0.0, 4.4, 9.05], [1.44, 2.93, 9.9], [0.0, 5.86, 11.59], [1.44, 4.4, 12.43], [-0.0, 4.4, 14.13], [1.44, 2.93, 14.98], [0.0, 2.93, 16.69], [1.44, 4.4, 17.37], [-2.88, 2.93, 6.54], [-1.44, 1.47, 7.37], [-2.88, 1.47, 9.05], [1.44, 5.86, 9.9], [-2.88, 2.93, 11.59], [-1.44, 1.47, 12.43], [-2.88, 1.46, 14.13], [1.44, 5.86, 14.98], [0.0, 5.86, 16.7], [-1.44, 1.47, 17.35], [-6.7, 5.84, 29.37], [-8.14, 2.9, 28.48], [0.98, 4.37, 26.39], [-0.46, 1.44, 25.48], [-6.71, 5.86, 23.42], [-8.13, 2.92, 22.7], [1.07, 4.37, 20.03], [-0.52, 1.46, 19.83], [0.02, 5.84, 29.37], [-1.42, 2.9, 28.48], [-3.82, 1.44, 26.39], [-2.38, 4.37, 25.48], [0.02, 5.84, 23.38], [-1.42, 2.91, 22.71], [-3.89, 1.5, 20.04], [-2.28, 4.39, 19.83], [-4.78, 2.91, 29.37], [-3.34, 5.83, 28.48], [-5.74, 4.37, 26.39], [-4.3, 7.3, 25.48], [-4.77, 2.9, 23.42], [-3.35, 5.83, 22.7], [-5.72, 4.39, 20.12], [-4.29, 7.33, 19.85]], "largest_force_eV_per_A": 0.032}, "run_times": ["structure search with the learned potential PET-MAD and D3 (94 atoms): 124 s on 16 vCPUs (AMD EPYC).", "r²SCAN+rVV10 relaxation of a slab in our DFT code, 3 runs (24 to 94 atoms): 62 to 327 s each on 16 vCPUs (Intel Xeon).", "r²SCAN+rVV10 single point of a slab in our DFT code, 3 runs (24 to 94 atoms): 37 to 184 s each on 16 vCPUs (Intel Xeon)."]}